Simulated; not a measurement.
{"formula": "Ba2RhPtIn6", "space_group": "Immm", "property": "relaxed structure and formation energy", "method": {"name": "r²SCAN", "program": "dft", "known_error": "On alloys and other crystals with few anions or none in our tests, it missed measured formation enthalpies by 0.05 eV per atom and volumes by 1.5% on average. Its competing phases and elements may have used any of our builds. Put on one zero, their energies agreed within 0.13 meV per atom in nine of ten, but about one magnetic run in fifty ended in another state."}, "notes": ["A learned potential took the relaxation's first steps, and DFT finished it. No distortion of lower symmetry was looked for, except any that an order of spins or orbitals brings, so the crystal may be unstable against one.", "The values with spin–orbit coupling rest on a further run, with no atom moved. All the others leave it out.", "The hull is built from a list of measured and predicted phases of these elements, in the same method. Most of those were relaxed by a learned potential and then loosely by DFT, which in a few left the potential's cell as it was.", "In our tests the cohesive energies of 22 transition metals missed by 0.4 eV per atom on average, and a compound carries its elements' errors in proportion.", "The states at the Fermi level are averaged over about 0.1 eV.", "A label such as In1 counts that element's sites, in the structure's order.", "The formation energy is relative to bcc Ba, fcc Rh, fcc Pt and tetragonal In.", "Our list of phases has no other structure of this formula, so none was compared."], "values": {"formation_energy_eV_per_atom": -0.528, "energy_above_hull_meV_per_atom": 123, "cohesive_energy_eV_per_atom": 3.49, "band_gap_eV": 0.0, "states_at_fermi_level_per_eV_per_atom": 0.34, "unenhanced_sommerfeld_coefficient_mJ_per_K2_per_mol_of_atoms": 0.81, "density_g_per_cm3": 7.42, "volume_Å3_per_atom": 28.24, "magnetic_order": "none", "formation_energy_with_spin_orbit_eV_per_atom": -0.525, "band_gap_with_spin_orbit_eV": 0.0, "states_at_fermi_level_with_spin_orbit_per_eV_per_atom": 0.36, "dimensions_of_bonding": 3, "is_polar": false, "nearest_neighbours_Å": {"Rh–In": 2.56, "Pt–In": 2.61, "Ba–In": 3.68}, "neighbours": {"Ba": "12 In at 3.68 to 3.76 Å, 2 Pt at 4.27 Å, 2 Rh at 4.28 Å and 1 Ba at 4.31 Å", "Rh": "6 In (2 at 2.56 and 4 at 2.62 Å) [octahedron, angles 74 to 106°]", "Pt": "6 In (2 at 2.61 and 4 at 2.66 Å) [octahedron, angles 74 to 106°]", "In1": "1 Rh at 2.56 Å, 1 Pt at 2.61 Å (Rh–In–Pt 180°), 8 In (4 at 3.66 and 4 at 3.73 Å) and 4 Ba (2 at 3.71 and 2 at 3.73 Å)", "In2": "1 Rh at 2.62 Å, 1 Pt at 2.66 Å (Rh–In–Pt 164°), 2 In at 3.16 and 3.20 Å and 4 Ba (2 at 3.68 and 2 at 3.76 Å) [4 more In at 3.66 to 3.73 Å]"}, "lowest_mixture_of_other_formulas": [{"formula": "BaPtIn3", "space_group": "P4/nmm", "share_of_atoms": 0.4, "formation_energy_eV_per_atom": -0.699, "structure_is_by_analogy": true}, {"formula": "BaIn2", "space_group": "Imma", "share_of_atoms": 0.3, "formation_energy_eV_per_atom": -0.655, "structure_is_from": "the Materials Project"}, {"formula": "Rh5In6", "space_group": "P-3m1", "share_of_atoms": 0.22, "formation_energy_eV_per_atom": -0.512, "structure_is_from": "our own calculations"}, {"formula": "BaPtIn2", "space_group": "Cmcm", "share_of_atoms": 0.08, "formation_energy_eV_per_atom": -0.779, "structure_is_from": "the Materials Project"}], "energy_above_that_mixture_meV_per_atom": 123}, "structure": {"cell": {"a": 7.371, "b": 7.406, "c": 10.346}, "sites": [["Ba", "4i", 0, 0, 0.2918], ["Rh", "2b", 0, 0.5, 0.5], ["Pt", "2d", 0.5, 0, 0.5], ["In", "4j", 0.5, 0, 0.2478], ["In", "8n", 0.217, 0.2131, 0]], "relaxed_in": "r²SCAN", "before_relaxation": {"source": "a calculated one from the Alexandria database", "space_group": "Immm", "cell": {"a": 7.424, "b": 7.468, "c": 10.427}, "sites": [["Ba", "4i", 0, 0, 0.2905], ["Rh", "2b", 0, 0.5, 0.5], ["Pt", "2d", 0.5, 0, 0.5], ["In", "4j", 0.5, 0, 0.2479], ["In", "8n", 0.2178, 0.2142, 0]]}}, "notes_on_the_results": {"notes": ["No lower state came from starting with parallel or opposed spins."]}, "run_times": {"relaxation_and_ground_state": ["The learned potential PET-MAD, first guess at the structure, which DFT may not use (10 atoms): 11 s on 4 vCPUs (AMD EPYC).", "r²SCAN single point, 6 runs (10 atoms): from 8 s (5×5×5 k-mesh, light settings) to 23 s (5×5×5 k-mesh, spin-polarised, light settings) on 4 vCPUs (Intel Xeon), summing to 97 s.", "r²SCAN single point, 4 runs (20 atoms, 64 k-points, spin-polarised, light settings): 13 to 30 s each on 16 vCPUs, summing to 94 s.", "r²SCAN relaxation (10 atoms, 5×5×5 k-mesh, 5 steps): 7 s on 16 vCPUs (AMD EPYC).", "r²SCAN single point with band energies (10 atoms, 180 k-points, bands at 153 k-points): 26 s on 16 vCPUs (Intel Xeon).", "r²SCAN single point with density of states (10 atoms, 4×4×4 k-mesh, 8×8×8 k-mesh for the density of states): 22 s on 16 vCPUs (Intel Xeon).", "r²SCAN+SOC single point with density of states (10 atoms, 4×4×4 k-mesh, 8×8×8 k-mesh for the density of states): 37 s on 16 vCPUs (Intel Xeon).", "Together these used 57 vCPU-minutes."]}}